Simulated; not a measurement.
{"formula": "Sr2Mg6Zn", "space_group": "C2/m", "property": "plasma frequency and Fermi velocity", "method": {"name": "r²SCAN", "program": "The DFT code and BoltzTraP2 26.3.1", "known_error": "In our tests on 28 metals, its plasma frequencies missed the measured ones by 13% in the median and were mostly too high, most of all in the magnets Fe and FeSn, at 1.7 and 2.6 times the measured."}, "notes": ["BoltzTraP2 interpolated the bands from 5131 irreducible k-points. The sums over the Fermi surface are at 300 K, without spin–orbit coupling. The plasma frequency is Drude's, unscreened. All electrons are taken to have one mean free path λ, which isn't calculated. Correlations that make electrons heavier are left out."], "structure": {"cell": {"a": 10.539, "b": 6.66, "c": 7.142, "beta": 97.72}, "sites": [["Sr", "4i", 0.339, 0, 0.1161], ["Mg", "4i", 0.1294, 0, 0.6926], ["Mg", "8j", 0.1148, 0.2656, 0.3552], ["Zn", "2a", 0, 0, 0]], "relaxed_in": "r²SCAN", "starting_structure": "a calculated one from the Alexandria database"}, "values": {"plasma_frequency_eV": 4.1, "rms_fermi_velocity_1e5_m_per_s": 5.76, "resistivity_times_mean_free_path_1e-16_ohm_m2": 18.0, "lowest_plasma_frequency_eV": 3.82, "highest_plasma_frequency_eV": 4.31, "resistivity_times_mean_free_path_along_best_axis_1e-16_ohm_m2": 16.5, "resistivity_times_mean_free_path_along_worst_axis_1e-16_ohm_m2": 20.4}, "ground_state": {"method": "r²SCAN", "program": "dft", "energy_above_hull_meV_per_atom": 75, "magnetic_order": "none"}, "notes_on_the_results": {"notes": ["The plasma frequency is 4.31 eV along b, 4.15 along c and 3.82 normal to the bc plane, with a root mean square of 4.10. On their own k-mesh, these sums have 0.53 states per eV and atom at the Fermi level.", "The resistivity times λ is 16.5 × 10⁻¹⁶ Ω m² along b, 17.5 at 3° from c and 20.4 at 3° from the normal to the bc plane, with a harmonic mean of 18.0."]}, "run_times": {"this_property": ["r²SCAN single point with band energies, 10 runs (9 atoms, 192 k-points): from 5 s (bands at 105 k-points) to 55 s (bands at 2,566 k-points) on 16 vCPUs, summing to 4.8 min.", "BoltzTraP2, band interpolation and Boltzmann transport, 4 runs (9 atoms, 7 bands): from 5 s (105 irreducible k-points) to 15 s (1,738 irreducible k-points) on 4 vCPUs (Intel Xeon), summing to 31 s.", "BoltzTraP2, band interpolation and Boltzmann transport (9 atoms, 7 bands, 5,131 irreducible k-points): 93 s on 32 vCPUs (AMD EPYC).", "Together these used 2.1 vCPU-hours."]}}